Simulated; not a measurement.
{"step": "SiCl2I* → SiClI* + Cl*", "face": "C49-TiSi₂(021)", "about": "Part of a network of reactions for the thermal atomic layer deposition of TiSi2 on itself. The slab was cut from the crystal at rev-vdW-DF2's lattice (a = 3.537, b = 13.585, c = 3.572 Å), and is 8.6 Å thick, with its lowest 56% of atoms held and Si outermost. In rev-vdW-DF2 it had the lowest surface energy, by only 0.1%, of 34 endings of 9 low-index faces that aren't polar, each in its smallest cell, at chemical potentials midway between those of the film's equilibria with its two neighbouring solids. In rev-vdW-DF2's tests of this slab with Cl, CO and an adatom, a finer k-mesh than the energies' moved an energy of adsorption by up to 0.010 eV (0.7%), a wider cell (where the site was the same) by 0.01 eV (0.8%), and more held layers by 0.04 eV (3.3%), where the percentages are of those energies' mean size. By rev-vdW-DF2's static energies this ending would take up more Si even at the film's Si-poor limit, so a lone fragment here binds to a face that would probably be partly covered. The solid TiSi2 of a cycle's reactions is the usual form, against which this one's static energy is -0.015 eV an atom in rev-vdW-DF2. The film is taken to be this form of the crystal, though it may grow in another, or be amorphous.", "method": "Plane-wave PAW DFT in our DFT code. rev-vdW-DF2 made the structures and vibrations, from starts that learned potentials proposed, and r²SCAN+rVV10, optB88-vdW and RPBE are single points on those structures. optB88-vdW is close kin to rev-vdW-DF2, so their agreement shows little, and RPBE has no dispersion, so it binds large fragments too weakly. A star marks what is adsorbed. Each fragment is alone in its cell on a clean face, where a film that grows is crowded and rough. Energies are electronic, with no zero-point energy unless they say so. The slab is Ti30Si60, with its lowest 50 atoms held, in a cell of 1.36 nm² by 25 Å, with a dipole correction. Its k-mesh is 2×2 shifted for structures and 3×3 for energies, which are extrapolated from a Gaussian smearing of 0.2 eV. Each energy had a search for lower electronic states. rev-vdW-DF2's also tested for a magnet, and the other methods have spin only where it found one. Wavenumbers are with the slab held still, so by the reduced mass the stretch of a bond to one of its atoms is too low, by up to about half where that atom is much the lighter. Reactants and products are each at their lowest found, and apart, from runs that aren't among those timed here. Atoms count as bonded within 1.22 times the sum of their covalent radii plus 0.1 Å, and hollows of different stacking aren't told apart.", "search": "The learned potential PET-MAD began 18 scans and 40 guesses with the bonds half made, and refined the lowest, which it also tried at 24 other places. Another learned potential climbed from 32 copies of the lowest tops. A second search began from a low pose of SiCl2I* that DFT had relaxed, and DFT also tried pulling that apart. DFT tried 3 of the lowest paths, and a lower one may exist. Moves between sites and conformers are taken to be faster than the step. One calculator jumped between all these structures, which is the likely cause of any warning on its trajectory's energy.", "known_errors": ["Against 15 barriers of small molecules on Ru, Rh, Ir and NiAl, derived from measurements (three are those of functionals that match molecular beams, one of them RPBE), the mean absolute error was 0.41 eV (46% of the mean size) in rev-vdW-DF2, 0.50 (55%) in r²SCAN+rVV10, 0.35 (39%) in optB88-vdW and 0.16 (18%) in RPBE. On average rev-vdW-DF2 put the 7 from the gas 0.56 eV (77%) too low, the 5 splittings on the surface 0.29 eV (31%) too low and the 3 recombinations 0.28 eV (22%) too high. In rev-vdW-DF2, 29 differences between them of over 0.2 eV (0.87 on average) were 58% off, and 86% had the right sign. So rev-vdW-DF2 missed our pass mark (0.2 eV and 25%, with differences under 50% off and 85% right in sign). RPBE met it. Trends between faces are barely tested. No measured case had a halogen, a precursor or a large ligand, or was on Mo or a silicide.", "A random 162 steps were searched again on PET-MAD alone, about three times as hard and from another seed. In rev-vdW-DF2 its top was over 0.1 eV lower (about 14% of a typical barrier) in 24, and that much higher in 11. Only 10 of the lower ones were converged saddles that lead to the products, and those were at most 0.5 eV lower.", "As a test of the program alone, VASP made r²SCAN+rVV10 single points on the same structures for 1099 steps of smaller fragments without spin. Its barriers differed from our DFT code's by a mean 0.004 eV (0.6% of their mean size), and by at most 0.03."], "outcome": "The top is a saddle that was converged on DFT's forces, with a negative curvature along its mode. DFT relaxations from its two sides gave the structures before and after it. Those could stop at 0.05 eV/Å, so either may be a shelf and no true minimum.", "top_above_the_reactants_eV": {"rev-vdW-DF2": 0.02, "r²SCAN+rVV10": 0.05, "optB88-vdW": 0.03, "RPBE": 0.07, "range": "0.05 eV, of values near zero (0.03 eV without RPBE)"}, "reaction_energy_eV": {"rev-vdW-DF2": -0.59, "r²SCAN+rVV10": -0.67, "optB88-vdW": -0.55, "RPBE": -0.87, "range": "0.32 eV, 48% of their mean size (0.12 eV without RPBE)", "signs": "agree"}, "rates": {"about": "By transition-state theory, at kT/h over the highest in free energy of the top and the two sides, with no tunnelling, diffusion or count of equivalent paths. Where two fragments meet, a constant is per site, and is to be multiplied by both coverages. The adsorbate's atoms vibrate harmonically on a rigid slab, with imaginary modes and those under 50 cm⁻¹ raised to that, which understates the entropy of what is loosely bound.", "°C": [200, 300, 400], "forward": {"rev-vdW-DF2_zero_point_change_to_the_top_eV": -0.01, "rev-vdW-DF2_prefactor_over_the_top_at_300_°C_per_s": "3.0e+12", "log10_rate_constant_per_s": {"rev-vdW-DF2": [12.4, 12.4, 12.4], "r²SCAN+rVV10": [12.1, 12.2, 12.2], "optB88-vdW": [12.3, 12.4, 12.4], "RPBE": [11.8, 12.0, 12.1], "range": [0.6, 0.4, 0.3], "range_without_RPBE": [0.3, 0.2, 0.2]}}, "backward": {"rev-vdW-DF2_zero_point_change_to_the_top_eV": -0.01, "rev-vdW-DF2_prefactor_over_the_top_at_300_°C_per_s": "2.2e+12", "log10_rate_constant_per_s": {"rev-vdW-DF2": [6.0, 7.1, 7.9], "r²SCAN+rVV10": [4.8, 6.1, 7.1], "optB88-vdW": [6.3, 7.4, 8.1], "RPBE": [2.4, 4.2, 5.4], "range": [3.9, 3.2, 2.7], "range_without_RPBE": [1.5, 1.3, 1.0]}}}, "in_rev-vdW-DF2": {"apart": {"SiCl2I*": "Si to 1 Si and 1 Ti; Cl to 1 Ti; I to 1 Si and 1 Ti", "Cl*": "Cl to 1 Si and 1 Ti", "SiClI*": "Si to 2 Si"}, "along_the_path": {"before": {"eV_against_the_top_on_the_structures_mesh": -0.02, "parting_Si2–Cl3_Å": 2.25, "bonded": "Si to 1 Si and 1 Ti; Cl to 1 Ti; I to 1 Si and 1 Ti"}, "top": {"eV_against_the_top_on_the_structures_mesh": 0.0, "parting_Si2–Cl3_Å": 2.44, "bonded": "Si to 2 Si and 1 Ti; Cl to 1 Ti; I to 1 Si and 1 Ti"}, "after": {"eV_against_the_top_on_the_structures_mesh": -0.19, "parting_Si2–Cl3_Å": 3.42, "bonded": "Si to 2 Si and 2 Ti; Cl to 1 Ti; I to 1 Si and 1 Ti"}}, "at_the_top": {"bonds_to_the_slab_Å": {"Si2–Si(s)": [2.3, 2.78], "Si2–Ti(s)": [2.53], "Cl3–Ti(s)": [2.52], "I4–Si(s)": [2.51], "I4–Ti(s)": [3.1]}, "own_bonds_Å": {"Cl1–Si2": 2.1, "Si2–Cl3": 2.44}, "bader_charge_e": -0.91, "bader_charges_e": {"Cl1": -0.73, "Si2": 0.86, "Cl3": -0.65, "I4": -0.38}, "work_function_eV": {"clean": 4.95, "with_it": 5.01}, "d_band_centre_of_the_bonded_atoms_when_clean_eV": 1.01, "largest_move_of_a_slab_atom_Å": 1.5, "wavenumbers_cm-1": "60i 47 65 80 99 121 126 139 163 218 346 480", "structure_Å": "Cl1 0.00 0.00 2.98; Si2 0.36 -0.71 1.03; Cl3 1.16 -2.96 1.53; I4 -2.43 -2.24 1.68; Ti(s) -1.16 -1.17 -0.94; Si(s) -1.28 1.29 0.01; Si(s) 2.50 -0.16 0.40; Ti(s) 1.61 -3.56 -0.88; Si(s) -2.93 -3.31 -0.54"}}, "notes": ["Past the top further bonds part, to give SiCl* + Cl* + I*, so the path doesn't end at the equation's products, and any backward rate follows only from detailed balance."], "doubts": ["Some of these results are doubtful; see the notes after them."], "notes_on_the_results": {"doubts": ["SiCl2I* moves an atom of the slab by 1.34 Å, so it doesn't simply lie on the face as that was cut.", "SiCl2I* is 0.12 eV higher in rev-vdW-DF2 in the lowest pose found with no bond past the usual limit.", "The top moves an atom of the slab by 1.5 Å, so it doesn't simply lie on the face as that was cut."]}, "run_times": ["a search for a fragment's poses with the learned potential PET-MAD (94 atoms): 471 s on 16 vCPUs (Intel Xeon).", "a search for a step's saddles with the learned potential PET-MAD, 2 runs (94 atoms): 690 to 735 s each on 16 vCPUs (Intel Xeon).", "rev-vdW-DF2 search for a saddle and its ends in our DFT code, with the learned potential PET-MAD choosing the steps, 6 runs (94 atoms): 351 to 2,489 s each on 16 vCPUs (AMD EPYC, Intel Xeon).", "rev-vdW-DF2 relaxation of a slab in our DFT code (90 atoms): 52 s on 16 vCPUs (Intel Xeon).", "rev-vdW-DF2 single point on a slab in our DFT code, with a search for lower electronic states, 3 runs (90 to 94 atoms): 31 to 289 s each on 16 vCPUs (AMD EPYC, Intel Xeon).", "r²SCAN+rVV10 single point on a slab in our DFT code, with a search for lower electronic states, 2 runs (90 to 94 atoms): 119 to 127 s each on 16 vCPUs (AMD EPYC).", "optB88-vdW single point on a slab in our DFT code, with a search for lower electronic states, 2 runs (90 to 94 atoms): 33 to 37 s each on 16 vCPUs (AMD EPYC).", "RPBE single point on a slab in our DFT code, with a search for lower electronic states, 2 runs (90 to 94 atoms): 38 to 44 s each on 16 vCPUs (AMD EPYC).", "searches for saddles and their ends with a learned potential, and not DFT (94 atoms): 16 s on one shared H100.", "rev-vdW-DF2 force constants of an adsorbate by finite differences in our DFT code (94 atoms): 640 s on 16 vCPUs (Intel Xeon)."]}